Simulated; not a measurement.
{"formula": "HfS2", "space_group": "P-3m1", "property": "point defect", "of": {"defect": "Ti on Hf's site"}, "method": {"name": "DD-RSH-CAM supercell at one k-point, with the atoms relaxed from where r²SCAN+rVV10 left them after a search in PBEsol, and corrected for its size, with r²SCAN+rVV10's changes of energy in a larger supercell of 108 atoms", "program": "VASP 6.6.1, with our DFT code for the band gap and the permittivities, and pydefect 0.10.1 for the correction", "known_error": "Only four levels of V to Ni in semiconductors were checked, which were 0.5 eV from measured ones on average and up to 1.2; those tests had no larger supercell and no relaxation in the hybrid. This method failed a later check on 3d metals on a host atom's site, though it would have passed without the cases in Ge. It missed 4 of 13 measured levels, and we allowed at most a fifth. With each missed one put at a band edge, it was off by 27% of the gap on average, and a guess of mid-gap by 28%. That leaves out 32 more, which it hadn't settled or hadn't been run for. Of the 8 in hosts other than Ge it missed 1, and was off by 19%, against that guess's 23%."}, "notes": ["Charges from +2 to −2 were calculated, in a supercell of 54 atoms whose images lie 10.9 Å apart. There, at one mean-value k-point, away from Γ, VASP relaxed 18 defect structures with PBEsol, and then, with r²SCAN+rVV10, the best at each charge that the defect held. A relaxation stops, often at its first step in the second functional, once it is predicted to gain under 4 meV more in the first or 8 meV in the second, and that gain is counted. One that runs out of steps may have up to 50 meV left. The size correction (after Kumagai and Oba) uses a static permittivity of 5 to 36 by axis.", "An electron that might trap itself beside it wasn't sought.", "The remaining notes are on the crystal's structure and ground state.", "The gap in r²SCAN+rVV10 is typically 20 to 30% too narrow, by our tests."], "caution": "Some of these results are doubtful; see the notes after them.", "structure": {"cell": {"a": 3.63, "c": 5.88}, "sites": [["Hf", "1a", 0, 0, 0], ["S", "2d", "1/3", "2/3", 0.2445]], "relaxed_in": "r²SCAN+rVV10", "starting_structure": "a calculated one from the Materials Project"}, "values": {"stable_charges": null, "transition_levels": null}, "ground_state": {"method": "r²SCAN+rVV10", "program": "our DFT code", "energy_above_hull_meV_per_atom": 0, "magnetic_order": "none"}, "notes_on_the_results": {"notes": ["VASP then relaxed the perfect cell and five of the defect's structures in DD-RSH-CAM, on the same lattice but without dispersion forces. The perfect cell's atoms moved by up to 0.01 Å, which gained 0.04 eV, and the defect's structures were given the same moves beforehand. The valence-band top is the perfect cell's highest level, moved by r²SCAN's step from its k-point to the true top. The gap of 2.11 eV is DD-RSH-CAM's by our DFT code on r²SCAN's structure, plus the 0.03 eV by which relaxing widened it at the cell's k-point. These values leave out spin–orbit coupling, which hardly changes the ground state's gap. DD-RSH-CAM's share of exact exchange falls from 100% at short range to 13% at long range, which is the inverse of the crystal's electronic permittivity, and is half way between at 0.4 Å. Where a band edge is made of d levels whose shell isn't full, DD-RSH-CAM's gap can be far too wide: by 1 to 3 eV in the monoxides from MnO to NiO (Liu et al., 2020, J. Phys.: Condens. Matter 32, 015502). In our tests it is 0.7 eV too wide in TiO₂, whose shell is empty, and in LiCoO₂, whose cobalt has no moment, it is 6.5 eV where HSE06 gives 4.2.", "With r²SCAN+rVV10, VASP also relaxed the states that are stable or nearly so in a larger supercell, of 108 atoms whose images lie 13.9 Å apart, and corrected them likewise. That changed their energies by 0.00 eV at 0 and −0.06 eV at −1. DD-RSH-CAM wasn't run in that cell, and its energies at those charges are given the same changes.", "Its levels in DD-RSH-CAM aren't settled, since not every run finished soundly.", "Counting from the valence-band top, the study from r²SCAN+rVV10's energies, in HSE06's gap of 1.9 eV, has (0/−1) at 1.53 eV. That puts (0/−1) 0.33 eV below HSE06's conduction-band bottom.", "These further numbers aren't settled. By DD-RSH-CAM's own states, at +2, +1, 0 and −1, (0/−1) lies 0.98 eV below the conduction-band bottom.", "This defect has settled charges or levels only in r²SCAN+rVV10, so no other functional confirms them.", "The remaining notes are on the crystal's structure and ground state.", "Only estimates put some other structures of this formula higher, so one may still be lower. They rest on stored DFT results in our DFT code's r²SCAN, shifted by a fit to the scale of our DFT code's r²SCAN+rVV10. Only the shift depends on structures that a learned potential relaxed."]}, "run_times": {"this_property": ["Our DFT code, r²SCAN DFPT permittivity and Born charges with their ground state (3 atoms, 288 k-points, further k-points of its own for the field's response): 14 s on 4 vCPUs (AMD EPYC).", "Our DFT code, RPA@r²SCAN dielectric matrix at one q-point with its ground state (3 atoms, 9 k-points, 602 empty bands, 150 eV screening cutoff): 4 s on 4 vCPUs (AMD EPYC).", "Our DFT code, DD-RSH-CAM single point (3 atoms, 288 k-points): 17 s on 16 vCPUs (AMD EPYC).", "Our DFT code, DD-RSH-CAM's screened stand-in single point with band energies (3 atoms, 288 k-points, bands at 5 k-points): 41 s on 16 vCPUs (AMD EPYC).", "Our DFT code, r²SCAN single point, 2 runs (3 atoms): 3 s (196 k-points) and 5 s (700 k-points) on 4 vCPUs (AMD EPYC).", "Our DFT code, r²SCAN single point with band energies, 3 runs (3 atoms): from 4 s (320 k-points, bands at 4 k-points) to 6 s (196 k-points, bands at 119 k-points) on 4 vCPUs (AMD EPYC), summing to 15 s.", "Our DFT code, HSE06 single point with band energies (3 atoms, 288 k-points, bands at 4 k-points): 27 s on 16 vCPUs (AMD EPYC).", "Our DFT code, r²SCAN DFPT Γ-point phonons, permittivity and Born charges with their ground state (3 atoms, 288 k-points, further k-points of its own for the field's response): 22 s on 4 vCPUs (AMD EPYC).", "pydefect, finite-size charge corrections, 25 runs: 2 to 4 s each on 4 vCPUs (AMD EPYC), summing to 55 s.", "Its runs, timed or not, include those on the perfect crystal, and the semilocal search for the defect's structures."]}}